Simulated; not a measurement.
{"formula": "TlEu2S3", "space_group": "P-3m1", "property": "Mössbauer parameters", "of": {"nucleus": "151Eu"}, "method": {"name": "r²SCAN+rVV10", "program": "dft", "known_error": "In our tests its isomer shifts missed 26 measured ones by 1.3 mm/s on average, of a range of 14."}, "notes": ["The parameters are for atoms at rest. Velocities are for the γ ray of 21.54 keV. The coupling is eQVzz, for the ground level's tabulated quadrupole moment Q of +903 mb (Stone, IAEA, INDC(NDS)-0833, 2021).", "The isomer shift is against EuF₃, from the density at the nucleus by a straight line that is fitted to the measured shifts of 26 sites. It spreads the shifts of Eu(II) about half as widely again as they are measured. For Eu(III) it has held only in oxides and a fluoride. Beside Cl and Br, r²SCAN left that ion partly divalent, and its shift 4 mm/s too low. We haven't compared this nucleus's calculated couplings with measured ones.", "Spin–orbit coupling is left out, which can move the gradients at and beside Tl and Eu. In our tests it moved some heavy elements' by next to nothing, and Bi's in Bi₂Se₃ by over half.", "The gradients are those of the magnetic state, whose order, uneven filling of the orbitals or slight distortion can give a site a gradient or an asymmetry that the structure's symmetry forbids.", "In a metal, Eu that is really trivalent or of intermediate valence can come out too nearly divalent, with a shift that is several mm/s too low.", "The remaining notes are on the crystal's structure and ground state.", "r²SCAN can make the volume of a compound of divalent Eu 5% too small."], "caution": "The crystal's structure or ground state is in some doubt; see the notes after the results.", "values": {"sites": {"Eu": {"isomer_shift_mm_per_s": -5.5, "quadrupole_coupling_mm_per_s": null}}}, "structure": {"cell": {"a": 4.151, "c": 10.652}, "sites": [["Tl", "1a", 0, 0, 0], ["Eu", "2d", "1/3", "2/3", 0.3371], ["S", "1b", 0, 0, 0.5], ["S", "2d", "1/3", "2/3", 0.7958]], "relaxed_in": "r²SCAN+rVV10", "starting_structure": "a guess, made by putting other elements into another crystal's structure, and relaxing or resizing it with learned potentials"}, "ground_state": {"method": "r²SCAN+rVV10", "program": "dft", "energy_above_hull_meV_per_atom": 0, "magnetic_order": "antiferromagnetic", "kind_of_order_is_decided_in_this_method": false}, "notes_on_the_results": {"notes": ["At Eu the calculation gives a quadrupole coupling eQVzz of +4.35 mm/s, from Vzz = +3.46 along c and η = 0, with Vzz in 10²¹ V/m².", "No quadrupole coupling is given as a value, since the f shell isn't half full, and this calculation can't be relied on for which of its orbitals are filled.", "No hyperfine field is given, since in our tests at Eu and Gd its contact part was 3 to 8 times the whole measured field.", "The remaining notes are on the crystal's structure and ground state.", "The magnetic order is undecided, since the lowest states are too close to rank with confidence.", "r²SCAN puts europium's filled 4f states too high, which often closes a gap. In that functional the crystal's electrons nearly fill whole bands, so the real one may well be a semiconductor.", "r²SCAN+rVV10 can choose the wrong magnetic order in a metal."]}, "run_times": {"this_property": ["r²SCAN+rVV10 single point with electric field gradients, 2 runs (12 atoms, spin-polarised): 38 s (288 k-points) and 46 s (675 k-points) on 16 vCPUs (Intel Xeon)."]}}